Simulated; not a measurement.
{"formula": "LaPdPt", "space_group": "Cmcm", "property": "electric field gradients and quadrupole couplings", "method": {"name": "r²SCAN", "program": "our DFT code", "known_error": "These runs use's own PAW data, which differ from the ground state's."}, "notes": ["The gradients are for atoms at rest. Vzz is the tensor's principal value of largest size. A coupling is the size of eQVzz/h, for the isotope's tabulated quadrupole moment Q (Stone, IAEA, INDC(NDS)-0833, 2021).", "Spin–orbit coupling is left out, which can move the gradients at and beside Pt. In our tests it moved some heavy elements' by next to nothing, and Bi's in Bi₂Se₃ by over half.", "We haven't compared a gradient at Pt with measurement, so the known error doesn't cover it."], "caution": "Some of these results are doubtful; see the notes after them.", "structure": {"cell": {"a": 4.38, "b": 9.955, "c": 5.782}, "sites": [["La", "4c", 0, 0.3167, 0.25], ["Pd", "4c", 0, 0.6034, 0.25], ["Pt", "4a", 0, 0, 0]], "relaxed_in": "r²SCAN", "starting_structure": "a calculated one from the Alexandria database"}, "values": {"sites": {"La": {"Vzz_1e21_V_per_m2": -9.62, "asymmetry": 0.34, "isotope": "139La", "quadrupole_coupling_size_MHz": 47.9, "highest_NQR_line_MHz": 10.1}, "Pd": {"Vzz_1e21_V_per_m2": -15.2, "asymmetry": 0.8, "isotope": "105Pd", "quadrupole_coupling_size_MHz": 243, "highest_NQR_line_MHz": 66.4}, "Pt": {"Vzz_1e21_V_per_m2": 25.7, "asymmetry": 0.85, "Vzz_axis": "at 82° to its shortest bond (to Pd)"}}}, "ground_state": {"method": "r²SCAN", "program": "our DFT code", "energy_above_hull_meV_per_atom": 49, "magnetic_order": "none"}, "notes_on_the_results": {"notes": ["By Löwdin's projections in our DFT code, Pt's d orbitals hold 9.05 electrons, and dxy + dx²−y² − (dxz + dyz)/2 − dz² is −0.05, with z along the axis of Vzz. These counts move charge from anions to cations, so they compare only between sites with like neighbours, and to about 0.03 electron. A positive imbalance makes Vzz more positive, but uneven p orbitals, which aren't counted, often outweigh it.", "The gradient at Pd and Pt is what is left of large parts that cancel. In our repeats of gradients over 0.3 × 10²¹ V/m² that passed our other checks, our DFT code's and VASP's sizes differed by over a quarter at 3 of 36 sites of Pd.", "At La and Pd, a coarser mesh of k-points may change the gradient by up to a quarter, or by 0.04 × 10²¹ V/m² where it is small.", "Where the asymmetry is near 1, Vzz's sign and axis say little."]}, "run_times": {"this_property": ["Our DFT code, r²SCAN single point with electric field gradients (6 atoms, 3,300 k-points): 97 s on 4 vCPUs (Intel Xeon).", "Our DFT code, r²SCAN single point with electric field gradients on a coarser k-mesh as a check (6 atoms, 1,620 k-points): 34 s on 4 vCPUs (Intel Xeon).", "Our DFT code, r²SCAN single point (6 atoms, 756 k-points): 54 s on 4 vCPUs (Intel Xeon).", "Together these used 12 vCPU-minutes."]}}